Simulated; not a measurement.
{"formula": "EuTe", "space_group": "Pm-3m", "property": "Mössbauer parameters", "of": {"nucleus": "151Eu"}, "method": {"name": "r²SCAN+rVV10", "program": "dft", "known_error": "In our tests its isomer shifts missed 26 measured ones by 1.3 mm/s on average, of a range of 14."}, "notes": ["The parameters are for atoms at rest. Velocities are for the γ ray of 21.54 keV.", "The isomer shift is against EuF₃, from the density at the nucleus by a straight line that is fitted to the measured shifts of 26 sites. It spreads the shifts of Eu(II) about half as widely again as they are measured. For Eu(III) it has held only in oxides and a fluoride. Beside Cl and Br, r²SCAN left that ion partly divalent, and its shift 4 mm/s too low.", "In a metal, Eu that is really trivalent or of intermediate valence can come out too nearly divalent, with a shift that is several mm/s too low.", "The values leave out spin–orbit coupling.", "The remaining notes are on the crystal's structure and ground state.", "A real form can lie above another if it is made at high pressure or temperature. DFT can also misrank two forms, as r²SCAN puts rutile above anatase, and hcp Co above bcc.", "r²SCAN can make the volume of a compound of divalent Eu 5% too small."], "caution": "The crystal's structure or ground state is in some doubt; see the notes after the results.", "values": {"sites": {"Eu": {"isomer_shift_mm_per_s": -12.1, "quadrupole_coupling_mm_per_s": 0}}}, "structure": {"cell": {"a": 3.968}, "sites": [["Eu", "1a", 0, 0, 0], ["Te", "1b", 0.5, 0.5, 0.5]], "relaxed_in": "r²SCAN+rVV10", "starting_structure": "a calculated one from the Materials Project"}, "ground_state": {"method": "r²SCAN+rVV10", "program": "dft", "energy_above_hull_meV_per_atom": 254, "magnetic_order": "ferromagnetic"}, "notes_on_the_results": {"notes": ["No hyperfine field is given, since in our tests at Eu and Gd its contact part was 3 to 8 times the whole measured field.", "The remaining notes are on the crystal's structure and ground state.", "The crystal lies 254 meV per atom above another structure of this formula, a measured one (COD 1010578) in space group Fm-3m.", "r²SCAN puts europium's filled 4f states too high, which often closes a gap, and then makes its magnetic order unreliable. In that functional the crystal's electrons nearly fill whole bands, so the real one may well be a semiconductor.", "Spin–orbit coupling takes the ground state's density of states at the Fermi level from 0.23 to 0.52 per eV per atom. So large a change may come from a sharp peak, and is then unreliable.", "r²SCAN+rVV10 can choose the wrong magnetic order in a metal."]}, "run_times": {"this_property": ["r²SCAN+rVV10 single point with electric field gradients (2 atoms, 16,000 k-points, spin-polarised): 28 s on 16 vCPUs (Intel Xeon).", "r²SCAN+rVV10 single point with electric field gradients (2 atoms, 6,912 k-points, spin-polarised): 19 s on 4 vCPUs (AMD EPYC).", "Together these used 8.7 vCPU-minutes."]}}